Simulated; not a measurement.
{"material": "In₀.₁₈₇₅Al₀.₆₈₇₅Ga₀.₁₂₅N/GaN on ZnO(0001)", "family": "junctions of wurtzite nitrides and oxides", "design": {"substrate": "ZnO", "face": "0001", "first": "In0.1875Al0.6875Ga0.125N", "second": "GaN"}, "junction": "In₀.₁₈₇₅Al₀.₆₈₇₅Ga₀.₁₂₅N/GaN on ZnO(0001)", "substrate": "ZnO", "face": "0001", "method": "VASP. Each layer is strained to the substrate's lattice and relaxed in r²SCAN+rVV10. Its band edges are HSE06's, plus the shift that spin–orbit coupling gives the valence edge in r²SCAN. A superlattice of the two, relaxed in r²SCAN, lines them up. An alloy's conduction edge is the centre of its lowest unfolded valley.", "check_against_measurements": {"summary": "Against ten measured wurtzite junctions, all with GaN or ZnO as one side, changes in the barrier for holes were worse than predicting none. That comes from ScAlN on GaN, which missed a second-hand value (Jin et al., 2020, as quoted by Lonergan et al., 2026) by 0.79 eV. Our DFT code gives the same barrier within 0.01, and the cause is unchecked. Scandium was left out of these rules after that was seen. The other nine missed by 0.07 on average, where their measured barriers average only 0.11 and none is over 0.25, so they miss the bar too. Of four barriers for electrons, two came out at about half the measured value, and one at over twice it. Larger barriers are unchecked, and the gaps weren't scored.", "properties": {"barrier for electrons": {"bar": "missed, with only four measured junctions against the six needed, which were 0.18 eV off on barriers that average 0.33", "least_change_taken_as_resolved": "0.35 eV"}, "barrier for holes": {"bar": "missed, with an error in a change of 0.25 eV, or 0.09 without one junction with scandium, where predicting no change has 0.17 and the bar is half of that", "least_change_taken_as_resolved": "0.35 eV"}}, "failed": {"barrier for holes, counting one junction with scandium, which was then left out of the family": "an error in a change of 0.25 eV, against a bar of 0.09 and 0.17 for predicting no change"}}, "limits": "The atoms are at rest and the interfaces abrupt. Each layer is taken as coherent and uniform, whether or not it could be grown so. This method's gaps are mostly too small, by up to about 0.3 eV in cubic III–V compounds, 0.5 in cubic II–VI ones and 0.9 in ZnO, so it can close a narrow gap that is really open. On this polar face the layers' polarisation gives them fields. The barriers are the steps at the interfaces, without those. An alloy's small cell can split its top valence bands without any strain, which lifts its valence edge. The small cell also mixes the valleys, so the conduction edge can lie 0.3 eV above the cell's lowest level, and is then uncertain by about 0.1. The line-up is the mean over two cuts of the alloy's cell, of which the first is shown.", "definition": "A barrier is the step in energy that a carrier meets in passing from the first layer into the second, as the mean of the superlattice's two interfaces. For electrons it is the second layer's conduction edge less the first's, and for holes the first layer's valence edge less the second's.", "barriers_eV": {"HSE06": {"electrons": -0.285, "holes": -0.366}, "HSE06 with spin–orbit coupling": {"electrons": -0.285, "holes": -0.368}}, "alignment_as_calculated": "of type I, with both carriers in the second layer, though its smaller barrier is near enough to zero for the method's error to change the type", "fields_along_0001_in_the_superlattices_layers_MV_per_cm": [2.2, -1.7], "first_layer": {"material": "In0.1875Al0.6875Ga0.125N", "cell": "one special quasirandom structure of 32 atoms", "unstrained_a_by_Vegards_law_A": 3.194, "mean_strain_in_plane_percent": 1.06, "strain_along_growth_axis_percent": -0.44, "mean_tensile_stress_in_plane_GPa": 4.4, "mean_bond_lengths_A": {"Al–N": 1.919, "Ga–N": 1.969, "In–N": 2.111}, "band_gap_eV": {"HSE06": 3.686, "HSE06 with spin–orbit coupling": 3.688}, "HSE06_valleys_above_conduction_edge_eV": {"Γ": [0.0], "U": [1.88, 1.88, 1.89], "K": [2.49], "M": [2.61, 2.57, 2.65]}, "r2SCAN_splitting_of_top_two_valence_bands_by_strain_and_the_cells_low_symmetry_eV": 0.093, "structure_before_relaxing": {"cell_A": [[6.456, 0.0, 0.0], [-3.228, 5.591, 0.0], [0.0, 0.0, 10.207]], "symbols": ["Al", "N", "In", "N", "Al", "N", "Al", "N", "In", "N", "Al", "N", "Ga", "N", "Al", "N", "Al", "N", "Al", "N", "In", "N", "Al", "N", "Al", "N", "Al", "N", "Ga", "N", "Al", "N"], "positions_A": [[0.0, 1.864, 1.276], [0.0, 1.864, 3.19], [1.614, 0.932, 3.828], [1.614, 0.932, 0.638], [0.0, 1.864, 6.379], [0.0, 1.864, 8.293], [1.614, 0.932, 8.931], [1.614, 0.932, 5.741], [-1.614, 4.659, 1.276], [-1.614, 4.659, 3.19], [0.0, 3.727, 3.828], [0.0, 3.727, 0.638], [-1.614, 4.659, 6.379], [-1.614, 4.659, 8.293], [0.0, 3.727, 8.931], [0.0, 3.727, 5.741], [3.228, 1.864, 1.276], [3.228, 1.864, 3.19], [4.842, 0.932, 3.828], [4.842, 0.932, 0.638], [3.228, 1.864, 6.379], [3.228, 1.864, 8.293], [4.842, 0.932, 8.931], [4.842, 0.932, 5.741], [1.614, 4.659, 1.276], [1.614, 4.659, 3.19], [3.228, 3.727, 3.828], [3.228, 3.727, 0.638], [1.614, 4.659, 6.379], [1.614, 4.659, 8.293], [3.228, 3.727, 8.931], [3.228, 3.727, 5.741]]}, "structure_after_relaxing": {"cell_A": [[6.456, 0.0, 0.0], [-3.228, 5.591, 0.0], [0.0, 0.0, 10.226]], "symbols": ["Al", "N", "In", "N", "Al", "N", "Al", "N", "In", "N", "Al", "N", "Ga", "N", "Al", "N", "Al", "N", "Al", "N", "In", "N", "Al", "N", "Al", "N", "Al", "N", "Ga", "N", "Al", "N"], "positions_A": [[-0.008, 1.891, 1.214], [-0.124, 1.961, 3.102], [1.596, 0.96, 3.816], [1.599, 1.08, 0.626], [-0.02, 1.849, 6.423], [-0.036, 1.859, 8.34], [1.589, 0.953, 8.949], [1.493, 0.895, 5.94], [-1.598, 4.639, 1.214], [-1.6, 4.513, 3.329], [0.004, 3.709, 3.833], [0.145, 3.657, 0.559], [-1.624, 4.631, 6.421], [-1.626, 4.645, 8.43], [0.02, 3.713, 8.907], [0.012, 3.667, 5.77], [3.229, 1.884, 1.207], [3.352, 1.943, 3.129], [4.862, 0.943, 3.73], [4.849, 0.917, 0.672], [3.283, 1.862, 6.416], [3.238, 1.86, 8.542], [4.848, 0.92, 8.994], [4.992, 0.898, 5.643], [1.605, 4.644, 1.253], [1.602, 4.654, 3.186], [3.225, 3.733, 3.786], [3.085, 3.675, 0.614], [1.628, 4.672, 6.36], [1.613, 4.674, 8.344], [3.192, 3.729, 8.97], [3.221, 3.826, 5.677]]}}, "second_layer": {"material": "GaN", "cell": "four atoms", "unstrained_a_by_Vegards_law_A": 3.182, "mean_strain_in_plane_percent": 1.45, "strain_along_growth_axis_percent": -0.68, "mean_tensile_stress_in_plane_GPa": 6.2, "mean_bond_lengths_A": {"Ga–N": 1.961}, "band_gap_eV": {"HSE06": 3.035, "HSE06 with spin–orbit coupling": 3.036}, "HSE06_valleys_above_conduction_edge_eV": {"Γ": [0.0], "U": [2.31, 2.31, 2.31], "M": [3.06, 3.06, 3.06], "K": [3.4]}, "r2SCAN_splitting_of_top_two_valence_bands_eV": 0.08, "structure_before_relaxing": {"cell_A": [[3.228, 0.0, 0.0], [-1.614, 2.796, 0.0], [0.0, 0.0, 5.137]], "symbols": ["Ga", "N", "Ga", "N"], "positions_A": [[0.0, 1.864, 1.284], [0.0, 1.864, 3.21], [1.614, 0.932, 3.852], [1.614, 0.932, 0.642]]}, "structure_after_relaxing": {"cell_A": [[3.228, 0.0, 0.0], [-1.614, 2.796, 0.0], [0.0, 0.0, 5.146]], "symbols": ["Ga", "N", "Ga", "N"], "positions_A": [[0.0, 1.864, 1.273], [0.0, 1.864, 3.229], [1.614, 0.932, 3.846], [1.614, 0.932, 0.657]]}}, "superlattice_before_relaxing": {"cell_A": [[6.456, 0.0, 0.0], [-3.228, 5.591, 0.0], [0.0, 0.0, 30.777]], "symbols": ["Al", "N", "In", "N", "Al", "N", "Al", "N", "In", "N", "Al", "N", "Ga", "N", "Al", "N", "Al", "N", "Al", "N", "In", "N", "Al", "N", "Al", "N", "Al", "N", "Ga", "N", "Al", "N", "Al", "N", "In", "N", "In", "N", "Al", "N", "Al", "N", "Al", "N", "Al", "N", "Al", "N", "Ga", "N", "Ga", "N", "Ga", "N", "Ga", "N", "Ga", "N", "Ga", "N", "Ga", "N", "Ga", "N", "Ga", "N", "Ga", "N", "Ga", "N", "Ga", "N", "Ga", "N", "Ga", "N", "Ga", "N", "Ga", "N", "Ga", "N", "Ga", "N", "Ga", "N", "Ga", "N", "Ga", "N", "Ga", "N", "Ga", "N", "Ga", "N"], "positions_A": [[-0.008, 1.891, 1.214], [-0.124, 1.961, 3.102], [1.596, 0.96, 3.816], [1.599, 1.08, 0.626], [-0.02, 1.849, 6.423], [-0.036, 1.859, 8.34], [1.589, 0.953, 8.949], [1.493, 0.895, 5.94], [-1.598, 4.639, 1.214], [-1.6, 4.513, 3.329], [0.004, 3.709, 3.833], [0.145, 3.657, 0.559], [-1.624, 4.631, 6.421], [-1.626, 4.645, 8.43], [0.02, 3.713, 8.907], [0.012, 3.667, 5.77], [3.229, 1.884, 1.207], [3.352, 1.943, 3.129], [4.862, 0.943, 3.73], [4.849, 0.917, 0.672], [3.283, 1.862, 6.416], [3.238, 1.86, 8.542], [4.848, 0.92, 8.994], [4.992, 0.898, 5.643], [1.605, 4.644, 1.253], [1.602, 4.654, 3.186], [3.225, 3.733, 3.786], [3.085, 3.675, 0.614], [1.628, 4.672, 6.36], [1.613, 4.674, 8.344], [3.192, 3.729, 8.97], [3.221, 3.826, 5.677], [-0.008, 1.891, 11.44], [-0.124, 1.961, 13.329], [1.596, 0.96, 14.042], [1.599, 1.08, 10.852], [-1.598, 4.639, 11.441], [-1.6, 4.513, 13.556], [0.004, 3.709, 14.06], [0.145, 3.657, 10.785], [3.229, 1.884, 11.433], [3.352, 1.943, 13.355], [4.862, 0.943, 13.957], [4.849, 0.917, 10.898], [1.605, 4.644, 11.48], [1.602, 4.654, 13.413], [3.225, 3.733, 14.013], [3.085, 3.675, 10.841], [-0.0, 1.864, 16.613], [0.0, 1.864, 18.569], [1.614, 0.932, 19.186], [1.614, 0.932, 15.996], [-0.0, 1.864, 21.758], [0.0, 1.864, 23.715], [1.614, 0.932, 24.331], [1.614, 0.932, 21.142], [-0.0, 1.864, 26.904], [0.0, 1.864, 28.86], [1.614, 0.932, 29.477], [1.614, 0.932, 26.287], [-1.614, 4.659, 16.613], [-1.614, 4.659, 18.569], [-0.0, 3.727, 19.186], [-0.0, 3.727, 15.996], [-1.614, 4.659, 21.758], [-1.614, 4.659, 23.715], [-0.0, 3.727, 24.331], [-0.0, 3.727, 21.142], [-1.614, 4.659, 26.904], [-1.614, 4.659, 28.86], [-0.0, 3.727, 29.477], [-0.0, 3.727, 26.287], [3.228, 1.864, 16.613], [3.228, 1.864, 18.569], [4.842, 0.932, 19.186], [4.842, 0.932, 15.996], [3.228, 1.864, 21.758], [3.228, 1.864, 23.715], [4.842, 0.932, 24.331], [4.842, 0.932, 21.142], [3.228, 1.864, 26.904], [3.228, 1.864, 28.86], [4.842, 0.932, 29.477], [4.842, 0.932, 26.287], [1.614, 4.659, 16.613], [1.614, 4.659, 18.569], [3.228, 3.727, 19.186], [3.228, 3.727, 15.996], [1.614, 4.659, 21.758], [1.614, 4.659, 23.715], [3.228, 3.727, 24.331], [3.228, 3.727, 21.142], [1.614, 4.659, 26.904], [1.614, 4.659, 28.86], [3.228, 3.727, 29.477], [3.228, 3.727, 26.287]]}, "superlattice_after_relaxing": {"cell_A": [[6.456, 0.0, 0.0], [-3.228, 5.591, 0.0], [0.0, 0.0, 30.777]], "symbols": ["Al", "N", "In", "N", "Al", "N", "Al", "N", "In", "N", "Al", "N", "Ga", "N", "Al", "N", "Al", "N", "Al", "N", "In", "N", "Al", "N", "Al", "N", "Al", "N", "Ga", "N", "Al", "N", "Al", "N", "In", "N", "In", "N", "Al", "N", "Al", "N", "Al", "N", "Al", "N", "Al", "N", "Ga", "N", "Ga", "N", "Ga", "N", "Ga", "N", "Ga", "N", "Ga", "N", "Ga", "N", "Ga", "N", "Ga", "N", "Ga", "N", "Ga", "N", "Ga", "N", "Ga", "N", "Ga", "N", "Ga", "N", "Ga", "N", "Ga", "N", "Ga", "N", "Ga", "N", "Ga", "N", "Ga", "N", "Ga", "N", "Ga", "N", "Ga", "N"], "positions_A": [[0.002, 1.89, 1.227], [-0.116, 1.959, 3.113], [1.604, 0.96, 3.831], [1.626, 1.089, 0.661], [-0.015, 1.852, 6.436], [-0.038, 1.864, 8.349], [1.584, 0.956, 8.962], [1.497, 0.897, 5.952], [-1.596, 4.64, 1.223], [-1.592, 4.514, 3.339], [0.013, 3.71, 3.843], [0.153, 3.659, 0.599], [-1.619, 4.633, 6.436], [-1.628, 4.647, 8.44], [0.016, 3.716, 8.928], [0.016, 3.669, 5.777], [3.247, 1.886, 1.247], [3.365, 1.946, 3.155], [4.874, 0.943, 3.751], [4.85, 0.926, 0.686], [3.286, 1.864, 6.431], [3.234, 1.863, 8.552], [4.845, 0.923, 9.002], [4.997, 0.899, 5.657], [1.62, 4.646, 1.258], [1.615, 4.655, 3.193], [3.235, 3.737, 3.807], [3.098, 3.658, 0.619], [1.63, 4.673, 6.375], [1.608, 4.676, 8.354], [3.188, 3.733, 8.979], [3.226, 3.829, 5.692], [-0.018, 1.89, 11.457], [-0.139, 1.954, 13.347], [1.606, 0.975, 14.044], [1.588, 1.083, 10.858], [-1.614, 4.644, 11.458], [-1.622, 4.519, 13.57], [-0.006, 3.716, 14.048], [0.136, 3.661, 10.805], [3.222, 1.889, 11.427], [3.346, 1.95, 13.33], [4.83, 0.955, 13.974], [4.844, 0.918, 10.9], [1.601, 4.65, 11.491], [1.601, 4.661, 13.425], [3.214, 3.713, 14.035], [3.076, 3.681, 10.842], [-0.03, 1.865, 16.626], [-0.02, 1.864, 18.578], [1.609, 0.924, 19.152], [1.607, 0.931, 16.159], [0.002, 1.861, 21.741], [0.004, 1.864, 23.702], [1.615, 0.929, 24.314], [1.612, 0.928, 21.122], [0.001, 1.859, 26.879], [-0.001, 1.856, 28.837], [1.622, 0.962, 29.471], [1.618, 0.929, 26.277], [-1.622, 4.625, 16.601], [-1.619, 4.639, 18.564], [-0.002, 3.726, 19.176], [0.005, 3.711, 15.949], [-1.615, 4.658, 21.74], [-1.613, 4.659, 23.7], [-0.002, 3.727, 24.316], [0.001, 3.727, 21.135], [-1.61, 4.662, 26.908], [-1.609, 4.665, 28.888], [0.034, 3.719, 29.438], [-0.001, 3.728, 26.279], [3.244, 1.866, 16.625], [3.237, 1.864, 18.578], [4.837, 0.924, 19.19], [4.834, 0.934, 15.905], [3.223, 1.861, 21.741], [3.227, 1.863, 23.702], [4.843, 0.932, 24.305], [4.84, 0.926, 21.145], [3.236, 1.861, 26.879], [3.241, 1.859, 28.837], [4.847, 0.928, 29.477], [4.846, 0.934, 26.26], [1.607, 4.662, 16.572], [1.609, 4.66, 18.544], [3.221, 3.726, 19.178], [3.207, 3.71, 15.942], [1.612, 4.655, 21.752], [1.615, 4.656, 23.71], [3.233, 3.726, 24.315], [3.223, 3.727, 21.136], [1.619, 4.666, 26.869], [1.622, 4.673, 28.82], [3.207, 3.717, 29.448], [3.237, 3.728, 26.277]]}, "run_times": ["r²SCAN+rVV10 relaxation of a strained layer in VASP, 2 runs (4 to 32 atoms): 114 to 1,486 s each on 16 vCPUs (AMD EPYC, Intel Xeon).", "r²SCAN and HSE06 levels of a strained layer in VASP, 2 runs (4 to 32 atoms): 253 to 1,935 s each on 16 vCPUs (AMD EPYC).", "r²SCAN levels of a strained layer, without and with spin–orbit coupling, in VASP, 2 runs (4 to 32 atoms): 70 to 436 s each on 16 vCPUs (AMD EPYC).", "r²SCAN relaxation of the superlattice in VASP, 2 runs (96 atoms): 1,979 to 3,207 s each on 60 vCPUs (AMD EPYC, Intel Xeon)."]}